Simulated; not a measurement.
{"material": "amorphous SiO₂/largely crystalline HfO₂ with an oxide layer of Ga, at 3.6×10¹⁴ cations/cm²", "family": "thinner and thicker dipole layers between amorphous silica and largely crystalline hafnia", "design": {"dopant": "Ga", "codopant": null, "share": 50, "cations": 4}, "added_cations_1e14_per_cm2": {"Ga": 3.63}, "method": "Learned potentials made this structure. NEP89 quenched the two films, and PET-MAD relaxed them, and then, with every mass set to 25 u, melted the middle of the stack at 5000 K, held it at 3200 K for 4.5 ps, cooled it to 1400 K in 9 ps and then to 100 K, and relaxed it. r²SCAN at 500 eV (PAW, Γ point, dipole correction) then relaxed it for up to 12 steps, towards 0.12 eV/Å. Atoms tagged 0 stayed where the potentials put them, and those tagged 2 moved as one body. The undoped stacks' and crystalline oxides' values were calculated beforehand in the DFT code, with the same PAW files. A threshold shift is the vacuum step of a blank, which is the same stack with a layer of HfO₂, less this stack's. The blank's layer has as many cations as this one. What HSE06 adds to the blank is taken from a blank with eight. No cell was tested for whether bonds still join the silica to the hafnia.", "check_against_measurements": "At this dose the method failed its check. With La, Al and Y, mean shifts from the blank were 0.165 V off, where predicting no shift gives 0.166, though the three came out in the measured order. From the stack with no layer, which wasn't the check's zero, they were 0.05 V off. The measured values were interpolated or scaled from other doses, and the other elements and quantities are unchecked at this one. No measured shift was compared for Ga.", "limits": "There is no silicon channel, gate metal or fixed charge, and the layer was put at the interface by hand. The potentials have no explicit long-range electrostatics. PET-MAD's energies favour large dipoles more than r²SCAN's do, so it probably exaggerates differences between layers. The slab's free faces can set its gap. The melt's height is fixed by an assumed volume for each oxide, which the added thickness mostly repeats.", "note": "This is one small glass. Its step scatters from glass to glass by 0.6 to 1.2 V, depending on the layer, so only the mean of many is a prediction. A state's shares are as the DFT code divides it among the atoms, and another division would give other shares.", "zero_of_the_shifts": "The blank only adds HfO₂ to HfO₂, which should shift nothing, yet its vacuum step lies 0.21 ± 0.05 V from that of the stack with no layer, for an unknown cause. So the zero of these shifts is unsure by about that much, and those from the blank were mostly more negative than the measured ones.", "threshold_shift_of_all_cells_V": {"mean": 0.1, "standard_error": 0.074, "cells": 126, "mean_from_the_stack_with_no_layer": 0.311}, "r2SCAN": {"vacuum_step_hafnia_less_silica_eV": -1.671, "slab_gap_eV": 4.301, "highest_filled_state_shares": {"O": 0.96, "Si": 0.03, "Hf": 0.01, "Ga": 0.0}, "lowest_empty_state_shares": {"O": 0.49, "Si": 0.02, "Hf": 0.32, "Ga": 0.17}, "threshold_shift_V": 0.249, "largest_force_left_eV_per_angstrom": 0.066, "dopants": {"Ga": {"effective_coordination_number": 4.05, "oxygen_bond_angstrom": 1.858, "share_of_its_oxygens_on_Si": 0.53, "share_of_its_oxygens_on_Hf": 0.8}}, "Si_O_Si_bridges": 41, "oxygens_on_one_Si": 14, "O_O_bonds": 0}, "HSE06_on_that_structure": {"vacuum_step_hafnia_less_silica_eV": -1.767, "slab_gap_eV": 5.42}, "structure_from_the_learned_potentials": {"cell_angstrom": [10.5, 10.5, 27.0], "elements": "O Si Si Si O O O Si O O O O O O O Si O O Si Si O O Si O O Si O O Si O Si O Si O Si O O O Si O O O O O Si Si O O O Si O O O O Si O O Si O O O O O Si O Si O Si Si Si O O O O Hf O O O Hf Hf O Hf O Hf Hf O O Hf O O O O Hf O O O O Hf Hf O O O Hf O O Hf O O O O Hf O Hf Hf O O Hf Hf Hf O O O O O O O O O Hf O O Hf Hf Hf Hf O O O O Hf O O O O O Ga O Ga O Ga O O Ga O", "tags": "0001010110010101001110110111000101111000000100001001010101111010110001011212121111122222121211121222222211212221121212112122121111212212112221111111111111", "positions_angstrom": [[7.743, 0.365, 5.446], [9.655, 6.299, 8.065], [7.18, 1.645, 6.322], [9.733, 4.595, 10.43], [1.966, 5.513, 5.649], [1.137, 1.876, 11.06], [10.245, 7.582, 7.28], [1.698, 8.966, 10.096], [0.416, 9.803, 10.548], [6.762, 8.245, 5.252], [7.498, 1.3, 7.9], [0.296, 7.191, 12.598], [8.402, 5.485, 7.415], [5.897, 0.084, 11.906], [0.429, 5.288, 7.987], [6.796, 7.256, 12.931], [3.124, 0.401, 6.673], [3.268, 7.054, 7.411], [1.23, 6.504, 11.45], [2.697, 9.223, 13.028], [4.412, 4.429, 11.59], [9.973, 4.476, 5.695], [4.32, 6.018, 11.267], [2.806, 6.331, 11.832], [5.882, 6.712, 7.24], [0.28, 3.241, 14.236], [5.367, 6.86, 12.208], [7.354, 9.974, 9.921], [1.796, 0.036, 7.543], [5.55, 1.588, 6.122], [4.544, 6.226, 7.998], [10.14, 3.294, 9.513], [3.195, 3.532, 8.089], [9.257, 5.992, 9.656], [8.308, 4.51, 13.078], [8.649, 4.024, 11.541], [8.566, 0.318, 12.073], [1.057, 1.199, 8.437], [6.973, 10.341, 8.449], [4.412, 6.795, 5.113], [4.245, 4.676, 7.615], [9.366, 8.758, 5.261], [4.045, 2.17, 8.198], [2.349, 3.49, 9.483], [7.913, 9.271, 5.841], [8.308, 4.665, 6.018], [7.144, 5.593, 5.214], [2.264, 9.379, 8.588], [7.245, 3.747, 14.111], [2.872, 6.86, 5.833], [5.365, 10.351, 8.091], [4.568, 6.339, 9.655], [7.734, 9.245, 7.49], [1.284, 7.388, 10.078], [6.051, 6.814, 5.628], [7.8, 6.002, 12.854], [7.751, 3.126, 5.992], [7.343, 9.952, 11.523], [5.879, 9.361, 16.33], [2.482, 8.008, 14.142], [2.792, 9.073, 11.396], [1.903, 3.441, 7.077], [0.587, 5.043, 11.22], [0.908, 4.65, 6.554], [10.413, 1.839, 13.628], [5.122, 0.604, 13.194], [0.64, 10.018, 6.572], [0.274, 8.526, 6.081], [4.538, 0.976, 7.24], [1.059, 2.445, 9.552], [1.712, 7.989, 5.443], [7.44, 8.436, 12.027], [6.16, 5.808, 16.356], [2.251, 5.883, 20.066], [10.121, 2.623, 17.694], [10.224, 2.388, 19.859], [1.792, 3.814, 13.866], [2.252, 9.383, 20.069], [4.63, 2.44, 17.834], [4.75, 5.918, 17.764], [5.913, 2.615, 16.226], [10.086, 5.869, 17.634], [8.436, 2.146, 16.634], [3.718, 9.382, 21.466], [6.382, 0.639, 20.364], [7.497, 2.39, 20.067], [4.969, 5.888, 19.882], [6.382, 7.637, 20.365], [0.497, 3.132, 15.879], [5.012, 0.636, 21.839], [1.171, 9.892, 13.276], [7.828, 4.139, 21.883], [10.032, 9.142, 17.619], [6.148, 4.103, 18.262], [0.898, 4.134, 18.217], [7.494, 9.389, 20.069], [3.509, 6.062, 16.092], [3.717, 2.382, 21.466], [8.974, 2.387, 21.447], [10.267, 7.638, 21.814], [7.826, 0.64, 21.882], [10.223, 5.886, 19.859], [3.716, 5.882, 21.464], [4.969, 9.388, 19.883], [0.926, 7.638, 18.139], [0.014, 0.594, 12.038], [2.569, 7.632, 21.883], [8.878, 4.204, 18.045], [2.57, 4.132, 21.882], [5.013, 7.634, 21.84], [1.138, 0.632, 20.347], [3.576, 7.623, 18.004], [2.238, 7.564, 16.4], [1.138, 4.132, 20.344], [3.617, 0.678, 18.318], [2.569, 0.632, 21.887], [7.44, 4.176, 16.62], [8.974, 5.886, 21.447], [2.494, 4.258, 15.999], [3.612, 4.193, 17.789], [10.268, 4.134, 21.815], [8.607, 5.849, 16.171], [10.265, 0.637, 21.815], [5.013, 4.136, 21.841], [6.109, 7.629, 18.208], [4.97, 2.389, 19.883], [6.156, 0.742, 18.148], [8.458, 9.753, 16.55], [4.598, 9.372, 17.835], [4.152, 4.093, 14.614], [2.252, 2.381, 20.069], [7.256, 7.572, 16.422], [1.137, 7.633, 20.345], [8.973, 9.387, 21.447], [7.012, 0.617, 16.304], [7.496, 5.888, 20.068], [1.037, 5.83, 16.185], [8.853, 7.589, 17.901], [7.828, 7.637, 21.881], [6.382, 4.138, 20.365], [10.223, 9.387, 19.859], [3.026, 2.214, 16.349], [0.611, 0.651, 17.874], [6.173, 0.9, 14.411], [3.916, 10.112, 13.57], [0.56, 8.204, 14.022], [9.697, 4.394, 13.915], [5.597, 2.954, 14.401], [6.822, 7.739, 14.465], [2.292, 0.686, 16.999], [2.876, 9.541, 16.502], [4.528, 2.122, 13.009], [3.413, 3.741, 12.924], [0.299, 8.506, 15.786]]}, "structure_after_r2SCAN": {"cell_angstrom": [10.5, 10.5, 27.0], "elements": "O Si Si Si O O O Si O O O O O O O Si O O Si Si O O Si O O Si O O Si O Si O Si O Si O O O Si O O O O O Si Si O O O Si O O O O Si O O Si O O O O O Si O Si O Si Si Si O O O O Hf O O O Hf Hf O Hf O Hf Hf O O Hf O O O O Hf O O O O Hf Hf O O O Hf O O Hf O O O O Hf O Hf Hf O O Hf Hf Hf O O O O O O O O O Hf O O Hf Hf Hf Hf O O O O Hf O O O O O Ga O Ga O Ga O O Ga O", "tags": "0001010110010101001110110111000101111000000100001001010101111010110001011212121111122222121211121222222211212221121212112122121111212212112221111111111111", "positions_angstrom": [[7.743, 0.365, 5.446], [9.655, 6.299, 8.065], [7.18, 1.645, 6.322], [9.783, 4.583, 10.33], [1.966, 5.513, 5.649], [1.087, 1.88, 11.017], [10.245, 7.582, 7.28], [1.722, 8.941, 10.069], [0.424, 9.743, 10.54], [6.762, 8.245, 5.252], [7.498, 1.3, 7.9], [0.388, 7.108, 12.5], [8.402, 5.485, 7.415], [5.944, -0.108, 11.85], [0.429, 5.288, 7.987], [6.937, 7.269, 12.746], [3.124, 0.401, 6.673], [3.268, 7.054, 7.411], [1.328, 6.433, 11.358], [2.79, 9.309, 12.909], [4.6, 4.456, 11.377], [9.973, 4.476, 5.695], [4.428, 6.051, 11.195], [2.896, 6.257, 11.77], [5.882, 6.712, 7.24], [0.478, 3.284, 14.023], [5.445, 6.882, 12.167], [7.508, 10.128, 9.893], [1.796, 0.036, 7.543], [5.55, 1.588, 6.122], [4.544, 6.226, 7.998], [10.146, 3.29, 9.394], [3.195, 3.532, 8.089], [9.273, 6.009, 9.648], [8.472, 4.533, 12.94], [8.717, 3.977, 11.427], [8.593, 0.215, 12.191], [1.057, 1.199, 8.437], [6.973, 10.341, 8.449], [4.412, 6.795, 5.113], [4.245, 4.676, 7.615], [9.366, 8.758, 5.261], [4.045, 2.17, 8.198], [2.358, 3.481, 9.484], [7.913, 9.271, 5.841], [8.308, 4.665, 6.018], [7.144, 5.593, 5.214], [2.264, 9.379, 8.588], [7.445, 3.783, 13.989], [2.872, 6.86, 5.833], [5.365, 10.351, 8.091], [4.623, 6.443, 9.614], [7.734, 9.245, 7.49], [1.379, 7.351, 10.017], [6.051, 6.814, 5.628], [7.908, 5.995, 12.72], [7.751, 3.126, 5.992], [7.437, 9.884, 11.464], [6.134, 9.523, 16.057], [2.649, 8.05, 13.961], [2.873, 9.098, 11.297], [1.903, 3.441, 7.077], [0.661, 4.992, 11.094], [0.908, 4.65, 6.554], [10.523, 1.851, 13.56], [5.214, 0.648, 13.036], [0.64, 10.018, 6.572], [0.274, 8.526, 6.081], [4.538, 0.976, 7.24], [1.054, 2.45, 9.514], [1.712, 7.989, 5.443], [7.57, 8.31, 11.689], [6.428, 5.974, 16.057], [2.548, 6.056, 19.769], [10.376, 2.782, 17.429], [10.521, 2.561, 19.562], [1.97, 3.814, 13.581], [2.548, 9.556, 19.772], [4.874, 2.592, 17.566], [5.029, 6.063, 17.469], [6.147, 2.754, 15.989], [10.35, 6.04, 17.34], [8.688, 2.29, 16.395], [4.014, 9.555, 21.169], [6.678, 0.812, 20.068], [7.794, 2.563, 19.77], [5.266, 6.061, 19.585], [6.678, 7.81, 20.068], [0.756, 3.274, 15.65], [5.309, 0.809, 21.542], [1.246, 9.893, 13.175], [8.124, 4.312, 21.586], [10.287, 9.303, 17.363], [6.421, 4.28, 17.97], [1.179, 4.304, 17.922], [7.791, 9.562, 19.773], [3.768, 6.188, 15.825], [4.014, 2.555, 21.17], [9.271, 2.56, 21.15], [10.563, 7.811, 21.517], [8.123, 0.813, 21.585], [10.519, 6.06, 19.562], [4.013, 6.055, 21.167], [5.266, 9.561, 19.586], [1.203, 7.794, 17.878], [0.03, 0.562, 12.003], [2.866, 7.805, 21.586], [9.153, 4.379, 17.733], [2.866, 4.305, 21.585], [5.309, 7.807, 21.543], [1.434, 0.806, 20.05], [3.862, 7.769, 17.731], [2.508, 7.698, 16.153], [1.434, 4.305, 20.048], [3.878, 0.826, 18.039], [2.866, 0.805, 21.59], [7.698, 4.334, 16.323], [9.271, 6.059, 21.15], [2.731, 4.394, 15.743], [3.877, 4.343, 17.508], [10.564, 4.307, 21.518], [8.872, 6.031, 15.881], [10.561, 0.81, 21.518], [5.309, 4.309, 21.544], [6.387, 7.794, 17.921], [5.267, 2.562, 19.587], [6.436, 0.894, 17.876], [8.715, 9.905, 16.29], [4.861, 9.525, 17.554], [4.343, 4.177, 14.332], [2.549, 2.554, 19.772], [7.537, 7.743, 16.164], [1.433, 7.806, 20.048], [9.27, 9.56, 21.15], [7.274, 0.769, 16.043], [7.793, 6.061, 19.771], [1.285, 5.985, 15.873], [9.118, 7.746, 17.652], [8.124, 7.81, 21.584], [6.678, 4.311, 20.068], [10.519, 9.56, 19.562], [3.275, 2.358, 16.08], [0.879, 0.808, 17.6], [6.293, 1.02, 14.204], [3.923, 10.292, 13.463], [0.704, 8.147, 13.868], [9.885, 4.437, 13.725], [5.765, 3.016, 14.169], [7.075, 7.912, 14.21], [2.549, 0.827, 16.717], [3.124, 9.679, 16.237], [4.71, 2.172, 12.727], [3.574, 3.738, 12.667], [0.509, 8.592, 15.589]]}, "run_times": ["melt and quench of 2 cells with the learned potential PET-MAD, 64 runs (154 atoms): 1,950 to 4,652 s each on 4 vCPUs (AMD EPYC, Intel Xeon).", "r²SCAN relaxation, 128 runs (154 atoms): 86 to 663 s each on 16 vCPUs (AMD EPYC, Intel Xeon).", "HSE06 single point, 4 runs (154 atoms): 330 to 685 s each on 16 vCPUs (AMD EPYC, Intel Xeon)."]}